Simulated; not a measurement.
{"property": "adsorption energy", "adsorbate": "ZnEt2", "adsorbate_name": "diethylzinc", "adsorbate_formula": "C4H10Zn", "surface": "bare tetragonal SrTiO₃(001), SrO-ended", "series": ["Adsorption of ZnEt2 on bare TiO₂ and SrTiO₃, changing the form and face"], "definition": "The energy of the slab with one adsorbate, less those of the relaxed clean slab and the free adsorbate, so that a negative one means binding. It has no zero-point, thermal or spin–orbit term.", "method": "Plane-wave PAW DFT, with a dipole correction and Gaussian smearing of 0.01 eV, extrapolated to none. r²SCAN+rVV10 relaxed the slabs at a cutoff of 570 eV with a shifted 2×2 mesh. rev-vdW-DF2, RPBE-D3, HSE06-D3 and ωB97M-V are self-consistent single points on those structures, at 510 eV (570 for ωB97M-V). D3 is the dftd3 library's, with zero damping for RPBE and Becke–Johnson damping for HSE06. The free adsorbate is in a box, at Γ, relaxed from a conformer that the learned potential OrbMol chose. The DFT code's cutoffs are the middle of a smooth edge, and its single points have its search for lower electronic states. The slab's runs have no spin, and that with the adsorbate was tested for a magnetic state.", "slab": "The slab was cut from the bulk crystal, with 5 planes, of which the lowest 2 are held. Its back is bare and relaxed. Its cell has 24 Sr, 56 O and 16 Ti, and one adsorbate on one side, which is 0.83 per nm².", "search": "The learned potential PET-MAD with D3 and another learned potential proposed poses from 240 starts and 48 further moves. DFT took a few steps in 10 trials, and went on to relax 4. The search was for the whole molecule, and didn't look for its reactions, whose products may lie much lower. Starts were put in contact, so a barrier may lie between the gas and a structure here.", "known_errors": "Against 25 measured energies of small molecules on bare MgO, TiO₂ and ZnO, r²SCAN+rVV10 passed our check. It missed them by 0.12 eV on average (20% of their mean), always binding too strongly, and changes between like cases by 0.08 eV (23%). The other methods' errors in the energies were 9% in rev-vdW-DF2, 17% in RPBE-D3, 24% in HSE06-D3 and 19% in ωB97M-V. None of those adsorbates had Zn, so this case counts as unchecked. In 76 adsorptions of molecules on silicon and, less often, its oxide and nitride, mostly weak ones, the mean differences from our values corrected to CCSD(T) were 8% (0.05 eV) for r²SCAN+rVV10, 10% for rev-vdW-DF2, 12% for ωB97M-V, 15% for RPBE-D3 and 17% for HSE06-D3. In 70 random cases, two searches that were at least as thorough as this one differed by over 0.05 eV in five (by up to 1.2 eV, or about 50%), and in a sixth only one of them found a minimum with the molecule whole. So a lower structure is missed in a few per cent or more. In 25 cases, 1.3 to 2 times the area moved the energy by 0.02 eV on average (1%), and 0.19 at most. In 27 cases on nine crystalline faces, a slab half as thick again moved it by 0.01 eV on average (1%) and 0.08 at most, but on rutile TiO₂(110) the thickness moved it by up to 0.3 eV (12%).", "notes": ["This slab is the plain cut of the crystal's low-temperature form, and leaves out any reconstruction of the real face."], "adsorption_energy_eV": {"r²SCAN+rVV10": -1.55, "rev-vdW-DF2": -1.19, "RPBE-D3": -1.24, "HSE06-D3": -1.77, "ωB97M-V": -1.55}, "agreement": "The 5 functionals agree on the sign. They span 0.58 eV, or 37% of r²SCAN+rVV10's value.", "log10_of_the_desorption_rate_per_s": {"about": "Only an estimate, which takes the binding energy for the barrier. Its prefactor of 1e16 per second is assumed, and could be off by two or three powers of ten. Each 0.1 eV of error in the energy is about another, and r²SCAN+rVV10 mostly binds too strongly, so the true rate is probably higher, and may lie outside the range. A reaction may come first.", "150 °C": {"r²SCAN+rVV10": -2, "range_over_the_functionals": [-5, 2]}, "300 °C": {"r²SCAN+rVV10": 2, "range_over_the_functionals": [0, 6]}}, "in_r²SCAN+rVV10": {"geometry": {"about": "A bond here is a distance within 0.4 Å of the sum of two covalent radii, or 0.3 Å with H.", "binding": "Its Zn is bonded to 1 O and 2 Sr of the surface; 2 of its C are each bonded to 1 Sr of the surface.", "bonds_to_the_surface": {"adsorbate Zn (which had bonds to 2 C) to surface Sr (which had bonds to 8 O)": {"ang": [3.21, 3.21], "bond_index_ICOBI": [0.01, 0.01]}, "adsorbate Zn (which had bonds to 2 C) to surface O (which had bonds to 4 Sr and 1 Ti)": {"ang": [1.96], "bond_index_ICOBI": [0.23]}, "adsorbate C (which had bonds to 1 C, 2 H and 1 Zn) to surface Sr (which had bonds to 8 O)": {"ang": [2.99, 3.01], "bond_index_ICOBI": [0.04, 0.04]}}, "height_of_its_lowest_Zn_over_the_outermost_O_and_Sr_ang": 2.03, "its_most_changed_bonds_free_and_adsorbed_ang": {"Zn–C": [[1.93, 2.008], [1.93, 2.008]]}, "angles_free_and_adsorbed_deg": {"at its bonded Zn": [[179.8], [133.1]]}, "largest_move_in_the_slab_but_for_H_ang": {"O": 0.14}, "shortest_distance_to_its_periodic_images_ang": 6.04}, "parts_of_the_energy_eV": {"straining_the_slab": 0.2, "straining_the_adsorbate": 0.61, "between_its_periodic_images_without_the_slab": 0.0, "joining_the_two_in_those_shapes": -2.36}, "rVV10's_term_within_the_whole_eV": -0.41, "bader_charges_e": {"net_on_the_adsorbate's_atoms": -0.17, "at_its_closest_bonds_before_and_after": {"adsorbate Zn (which had bonds to 2 C)": [0.78, 0.85], "surface O (which had bonds to 4 Sr and 1 Ti)": [-1.39, -1.4], "adsorbate C (which had bonds to 1 C, 2 H and 1 Zn)": [-0.31, -0.36], "surface Sr (which had bonds to 8 O)": [1.61, 1.6]}}, "dipole_of_the_free_adsorbate_debye": 0.04, "shift_of_the_vacuum_level_on_adsorption_eV": 0.67, "other_relaxed_structures": [{"binding": "Its Zn is bonded to 1 O of the surface; 2 of its C are each bonded to 1 Sr of the surface.", "closest_bonds": ["adsorbate Zn (which had bonds to 2 C) to surface O (which had bonds to 4 Sr and 1 Ti), 1.97 Å", "adsorbate C (which had bonds to 1 C, 2 H and 1 Zn) to surface Sr (which had bonds to 8 O), 3.07 Å"], "energy_from_the_same_zero_eV": -1.55}], "structure": {"about": "In Å, from the slab's nearest atom, with z along the outward normal.", "cell_ang": [[11.005, 0.0, 0.0], [0.0, 11.005, 0.0], [0.0, 0.0, 32.0]], "adsorbate": ["Zn -0.48 -0.49 1.84", "C -0.19 -3.23 3.04", "C 0.62 -2.02 2.55", "H 0.44 -4.00 3.51", "H -0.94 -2.94 3.77", "H -0.74 -3.75 2.24", "H 1.45 -2.35 1.92", "H 1.12 -1.58 3.43", "C -3.22 -0.33 3.02", "C -2.04 0.54 2.56", "H -2.90 -1.08 3.75", "H -4.02 0.25 3.50", "H -3.70 -0.90 2.21", "H -2.40 1.38 1.94", "H -1.63 1.04 3.45"], "nearest_atoms_of_the_slab": ["O 0.00 0.00 0.00", "O 2.76 -2.86 -0.12", "O -2.84 2.74 -0.13", "Sr -2.87 -0.04 -0.25", "Sr -0.03 -2.89 -0.25", "O -0.06 -5.58 -0.11", "O -5.57 -0.06 -0.11", "O -2.82 -2.85 -0.10", "Sr 2.70 -0.08 -0.28", "Sr -0.07 2.69 -0.28", "Sr -5.57 -2.83 -0.28", "Sr -2.82 -5.58 -0.28"]}}, "orbital_levels_from_the_vacuum_eV": {"about": "A thin slab's edges differ from a thick crystal's, and may be those of either face. An empty level within 1.2 eV of the vacuum is left out.", "r²SCAN+rVV10": {"clean_slab_over_the_whole_zone": {"highest_filled": -4.12, "lowest_empty": -1.72}, "free_adsorbate": {"highest_filled": -5.64}, "clean_slab_on_the_mesh": {"highest_filled": -4.13, "lowest_empty": -1.39}, "with_the_adsorbate_on_the_mesh": {"highest_filled": -4.66, "lowest_empty": -2.05, "shares_of_those_on_the_adsorbate": [0.6, 0.0]}}, "HSE06": {"clean_slab_over_the_whole_zone": {"highest_filled": -4.76, "lowest_empty": -1.23}, "free_adsorbate": {"highest_filled": -6.17}, "with_the_adsorbate_on_the_mesh": {"highest_filled": -5.26, "lowest_empty": -1.58, "shares_of_those_on_the_adsorbate": [0.69, 0.0]}}}, "runs_below": "They are those on the slab with its adsorbate, and any that ran out of memory. The references' had like inputs, and are left out with their warnings. The first steps were stopped after six on purpose, which the DFT code can call a failure.", "run_times": ["run in the DFT code that needed more memory: 34 s on 8 vCPUs (AMD EPYC).", "relaxations with a learned potential, and not DFT (111 atoms): 27 s on one shared H100.", "search for poses with the learned potential PET-MAD-S 1.6.0 and D3 (111 atoms): 1,434 s on 16 vCPUs (AMD EPYC).", "r²SCAN+rVV10 first steps from several poses in the DFT code, 3 runs (111 atoms): 592 to 1,196 s each on 8 vCPUs (AMD EPYC, Intel Xeon).", "r²SCAN+rVV10 relaxation, 4 runs (111 atoms): 124 to 1,332 s each on 8 vCPUs (AMD EPYC, Intel Xeon).", "r²SCAN+rVV10 single point, 2 runs (111 atoms): 840 to 1,039 s each on 16 vCPUs (Intel Xeon).", "rev-vdW-DF2 and RPBE single points (111 atoms): 105 s on 8 vCPUs (AMD EPYC).", "HSE06 single point (111 atoms): 1,512 s on 16 vCPUs (Intel Xeon).", "ωB97M-V single point (111 atoms): 3,638 s on 16 vCPUs (AMD EPYC)."]}